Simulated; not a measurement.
{"formula": "MgIn2GeN4", "space_group": "I-42m", "property": "core-level shift in X-ray photoemission", "of": {"line": "Ge 3d", "reference": "germanium, in space group 227"}, "method": {"name": "r²SCAN without spin–orbit coupling, with a core electron taken out of one atom in a supercell of 64 atoms, and the valence electrons relaxed (ΔSCF). Our own script subtracts the reference crystal's result", "program": "VASP 6.6.1, with our DFT code and pydefect 0.10.1 for a charged supercell's images", "known_error": "In our tests on 31 lines of mostly covalent crystals with a gap and no oxygen or halogen, it missed the measured shifts by 0.3 eV on average, usually too high, and by about 0.9 in diamond, AlN and ZnS, while in ionic oxides most shifts were about 1 eV too high."}, "notes": ["The hole leaves the supercell charged. The screening part includes a correction of +0.36 eV for its periodic images, with the electrons' permittivity of 6.0 to 6.2 that our DFT code gives in r²SCAN.", "Counted from the valence band's top, as the known error's measurements of such crystals are too, a shift tells as much of that top as of the atom's charge. Counted from the Fermi level, as most spectra are, the line would lie higher by up to that top's real distance from the conduction band. The top is r²SCAN's, whose error differs between kinds of state, so a small shift between two crystals with unlike tops may be the functional's.", "The reference is counted from its valence band's top, so the shift is higher than it would be from its Fermi level, by up to its gap. The reference's hole is corrected for its periodic images, and that is subtracted with it.", "A positive shift is a higher binding energy than the reference's. The initial-state part is from the level's depth in the ground state, and the screening part is positive where the hole is screened less well than in the reference. Satellites, vibrations and surfaces are left out.", "The level's depth is from the crystal's own cell, and the screening part from two runs of the supercell with the same settings, with the hole and without. There the hole's atom is a species of its own, and the others may have softer PAW files.", "The reference was calculated at its measured structure.", "The remaining notes are on the crystal's structure and ground state.", "The gap in r²SCAN is typically 20 to 30% too narrow, by our tests."], "values": {"binding_energy_from_the_valence_band_top_eV": 28.47, "binding_energy_shift_eV": -0.89, "initial_state_part_eV": -1.45, "screening_part_eV": 0.56, "counted_from": "the valence band's top", "reference_counted_from": "the valence band's top"}, "structure": {"cell": {"a": 4.838, "c": 9.295}, "sites": [["Mg", "2a", 0, 0, 0], ["In", "4d", 0, 0.5, 0.25], ["Ge", "2b", 0, 0, 0.5], ["N", "8i", 0.2295, 0.2295, 0.3891]], "relaxed_in": "r²SCAN", "starting_structure": "a calculated one from the Alexandria database"}, "ground_state": {"method": "r²SCAN", "program": "our DFT code", "energy_above_hull_meV_per_atom": 40, "magnetic_order": "none"}, "run_times": {"this_property": ["Our DFT code, r²SCAN DFPT permittivity and Born charges with their ground state (8 atoms, 200 k-points, 8×8×8 k-mesh for the density and further k-points of its own for the field's response): 25 s on 16 vCPUs (AMD EPYC).", "pydefect, image-charge correction, 2 runs: 1 to 3 s each on 4 vCPUs.", "Our DFT code, r²SCAN DFPT permittivity and Born charges with their ground state (2 atoms, 9×9×9 k-mesh, further k-points of its own for the field's response): 6 s on 4 vCPUs (AMD EPYC).", "Its runs, timed or not, include those on its reference."]}}